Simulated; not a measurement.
{"formula": "Sc5Ir6Ga", "space_group": "Immm", "property": "electric field gradients and quadrupole couplings", "method": {"name": "r²SCAN", "program": "dft", "known_error": "These runs use's own PAW data, which differ from the ground state's."}, "notes": ["The gradients are for atoms at rest. Vzz is the tensor's principal value of largest size. A coupling is the size of eQVzz/h, for the isotope's tabulated quadrupole moment Q (Stone, IAEA, INDC(NDS)-0833, 2021). A site's number counts its element's sites in the structure's order.", "Spin–orbit coupling is left out, which can move the gradients at and beside Ir. In our tests it moved some heavy elements' by next to nothing, and Bi's in Bi₂Se₃ by over half."], "caution": "Some of these results are doubtful; see the notes after them.", "structure": {"cell": {"a": 4.493, "b": 6.356, "c": 13.481}, "sites": [["Sc", "2a", 0, 0, 0], ["Sc", "4i", 0, 0, 0.337], ["Sc", "4j", 0.5, 0, 0.1674], ["Ir", "4h", 0, 0.2477, 0.5], ["Ir", "8l", 0, 0.2519, 0.1652], ["Ga", "2d", 0.5, 0, 0.5]], "relaxed_in": "r²SCAN", "starting_structure": "a calculated one from the Alexandria database"}, "values": {"sites": {"Sc1": {"Vzz_1e21_V_per_m2": 1.51, "asymmetry": 0.74, "isotope": "45Sc", "quadrupole_coupling_size_MHz": 8.02, "highest_NQR_line_MHz": 1.62}, "Sc2": {"Vzz_1e21_V_per_m2": -0.54, "asymmetry": 0.64, "isotope": "45Sc", "quadrupole_coupling_size_MHz": 2.85, "highest_NQR_line_MHz": 0.584}, "Sc3": {"Vzz_1e21_V_per_m2": -0.13, "asymmetry": 0.53, "isotope": "45Sc", "quadrupole_coupling_size_MHz": 0.718, "highest_NQR_line_MHz": 0.149}, "Ir1": {"Vzz_1e21_V_per_m2": -4.62, "asymmetry": 0.83, "Vzz_axis": "along a", "isotope": "191Ir", "quadrupole_coupling_size_MHz": 91.1, "highest_NQR_line_MHz": 50.6}, "Ir2": {"Vzz_1e21_V_per_m2": -4.02, "asymmetry": 0.21, "Vzz_axis": "along its bonds to Ga and Sc", "isotope": "191Ir", "quadrupole_coupling_size_MHz": 79.4, "highest_NQR_line_MHz": 40.0}, "Ga": {"Vzz_1e21_V_per_m2": -0.53, "asymmetry": 0.41, "isotope": "69Ga", "quadrupole_coupling_size_MHz": 2.2, "highest_NQR_line_MHz": 1.13}}}, "ground_state": {"method": "r²SCAN", "program": "dft", "energy_above_hull_meV_per_atom": 15, "magnetic_order": "none"}, "notes_on_the_results": {"notes": ["By Löwdin's projections in the DFT code, Ir1's d orbitals hold 8.11 electrons, and dxy + dx²−y² − (dxz + dyz)/2 − dz² is 0.00, with z along the axis of Vzz; Ir2's d orbitals hold 8.10 electrons, and dxy + dx²−y² − (dxz + dyz)/2 − dz² is +0.01, with z along the axis of Vzz. These counts move charge from anions to cations, so they compare only between sites with like neighbours, and to about 0.03 electron. A positive imbalance makes Vzz more positive, but uneven p orbitals, which aren't counted, often outweigh it.", "The gradient at Ir1 and Ir2 is less sure than the known error says.", "At Sc1, Sc2, Sc3 and Ga, a coarser mesh of k-points may change the gradient by up to a quarter, or by 0.04 × 10²¹ V/m² where it is small.", "Where the asymmetry is near 1, Vzz's sign and axis say little."]}, "run_times": {"this_property": ["r²SCAN single point with electric field gradients (12 atoms, 960 k-points): 1.7 min on 4 vCPUs (Intel Xeon).", "r²SCAN single point with electric field gradients on a coarser k-mesh as a check (12 atoms, 480 k-points): 98 s on 4 vCPUs (Intel Xeon).", "r²SCAN single point (12 atoms, 480 k-points): 17 s on 16 vCPUs (AMD EPYC).", "Together these used 18 vCPU-minutes."]}}